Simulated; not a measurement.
{"formula": "C4H14F4N2Si", "space_group": "P2_1/c", "property": "refractive index and optical absorption", "method": {"name": "r²SCAN+rVV10 by independent particles, moved to HSE06's gap, without excitons, local fields, phonons or spin–orbit coupling", "program": "dft", "known_error": "In our tests on three crystals of molecules or rare-gas atoms the refractive index was 6 to 9% too high, partly because their relaxed cells are denser than the measured ones."}, "notes": ["The onsets rest on HSE06's gap, which is too narrow in such crystals, and leave out excitons, which lower a real edge and so take back much of that error, or reverse it. In our two tests, that gap lay 0.3 and 0.4 eV above the measured edge of absorption.", "The remaining notes are on the crystal's structure and ground state.", "In a crystal of molecules, the gap in r²SCAN+rVV10 was typically 35 to 45% narrower than by G₀W₀ in our tests."], "structure": {"cell": {"a": 8.41, "b": 6.684, "c": 7.09, "beta": 100.56}, "sites": [["N", "4e", 0.1313, 0.0386, 0.8097], ["H", "4e", 0.0672, 0.514, 0.1832], ["H", "4e", 0.1418, 0.1889, 0.7873], ["H", "4e", 0.279, 0.7142, 0.3288], ["H", "4e", 0.3111, 0.5256, 0.0341], ["H", "4e", 0.3608, -0.0113, 0.9746], ["H", "4e", 0.3926, 0.1805, 0.6755], ["H", "4e", 0.5009, 0.5467, 0.1893], ["Si", "2a", 0, 0, 0], ["C", "4e", 0.2949, 0.5525, 0.3329], ["C", "4e", 0.38, 0.0178, 0.6739], ["F", "4e", 0.0474, 0.745, 0.5121], ["F", "4e", 0.1595, 0.0491, 0.1762]], "relaxed_in": "r²SCAN+rVV10", "starting_structure": "a measured one from the Crystallography Open Database"}, "values": {"refractive_index_at_long_wavelengths": 1.49, "electronic_permittivity": 2.22, "refractive_index_at_589_nm": 1.5, "birefringence_at_long_wavelengths": 0.01, "birefringence_at_589_nm": 0.01, "abbe_number": 93, "onset_of_direct_absorption_at_1_per_μm_eV": 8.98, "onset_above_band_gap_eV": 0.03, "onset_of_direct_absorption_at_10_per_μm_eV": 9.94, "direct_absorption_at_589_nm_per_μm": 0, "efficiency_of_an_ideal_solar_cell_0.5_μm_thick_by_direct_absorption_percent": 0.0}, "ground_state": {"method": "r²SCAN+rVV10", "program": "dft", "energy_above_hull_meV_per_atom": 49, "magnetic_order": "none"}, "notes_on_the_results": {"notes": ["Every transition is moved up by 1.27 eV, which makes the least direct gap 8.96 eV, as in HSE06. That is also its band gap.", "The transition across r²SCAN+rVV10's least direct gap, at Γ, is allowed: its Kane energy 2|p|²/m is 1.30 eV, as a mean over polarisations.", "Some polarisation reaches 1 per μm at 8.96 eV, and at 9.52 eV all of them do, a spread of 0.56 eV. The first polarisation lies at 39° from a and the last at 42° from c, 82° apart.", "Up to 16 eV, the mean ε₂, smoothed by 0.1 eV, has a peak of 3.2 at 14.7 eV.", "The remaining notes are on the crystal's structure and ground state.", "Its volume ends 7% smaller than in the measured structure from which it began. The calculation leaves out thermal and zero-point expansion."]}, "run_times": {"this_property": ["HSE06 single point with band energies (50 atoms, 18 k-points, bands at 6 k-points): 22 s on 16 vCPUs (AMD EPYC).", "r²SCAN+rVV10 single point with independent-particle optics (50 atoms, 48 k-points, 196 bands, k·p interpolation between the k-points): 25 s on 16 vCPUs (AMD EPYC).", "r²SCAN+rVV10 single point with independent-particle optics (50 atoms, 48 k-points, 1 k-point for the optics, 90 empty bands): 16 s on 16 vCPUs (AMD EPYC).", "Together these used 17 vCPU-minutes."]}}